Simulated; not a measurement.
{"formula": "CsRb2Bi2Cl9", "space_group": "P-3m1", "property": "spin–orbit splittings at the band edges", "method": {"name": "r²SCAN with spin–orbit coupling", "program": "dft", "known_error": "In our tests on 11 semiconductors with no atom heavier than tellurium, r²SCAN's split-off energies were typically 5% under the measured ones (in Carrier and Wei, arXiv:cond-mat/0403409), while its gaps are usually too narrow, and its spin splittings have had only one test against measurement (Sakano et al., arXiv:1205.3005)."}, "notes": ["The bands, and so the gap, were made self-consistent with spin–orbit coupling, with no atom moved.", "The crystal has an inversion, which with time reversal keeps every level twofold, so no band's spins are split.", "The remaining notes are on the crystal's structure and ground state.", "Without spin–orbit coupling, the gap in r²SCAN+rVV10 of a compound of Pb, Bi or Po can be far wider than the real one, as it is in PbTe and Bi₂Te₃.", "With spin–orbit coupling a gap in r²SCAN+rVV10 is usually too narrow, so it needn't be nearer the real one than the gap without."], "structure": {"cell": {"a": 7.484, "c": 9.303}, "sites": [["Cs", "1a", 0, 0, 0], ["Rb", "2d", "1/3", "2/3", 0.3477], ["Bi", "2d", "1/3", "2/3", 0.8065], ["Cl", "3e", 0.5, 0, 0], ["Cl", "6i", 0.166, 0.834, 0.6563]], "relaxed_in": "r²SCAN+rVV10", "starting_structure": "a calculated one, made by putting other elements into a structure from the Materials Project or the Crystallography Open Database and relaxing it with the learned potential PET-OMat"}, "values": {"r²SCAN_gap_without_the_coupling_eV": 3.39, "r²SCAN_gap_with_the_coupling_eV": 2.27, "valence_top_at": "Γ", "conduction_bottom_at": "A", "valence_spin_splitting_meV": 0, "valence_spin_splitting_coefficient_α_eV_Å": 0, "conduction_spin_splitting_meV": 0, "conduction_spin_splitting_coefficient_α_eV_Å": 0}, "ground_state": {"method": "r²SCAN+rVV10", "program": "dft", "energy_above_hull_meV_per_atom": 26, "magnetic_order": "none"}, "notes_on_the_results": {"notes": ["Without the coupling, the conduction edge at Γ has three levels within 480 meV. With it, the second pair of levels there lies 1.43 eV higher than the first, and the third 1.65 eV higher. The closest fit to one threefold level has a split-off energy of 1.48 eV. That doesn't count as a value, since levels so far apart may be unrelated, and fit by chance.", "Without the coupling, the valence edge isn't a threefold level that lies clear of the other bands, so it gets no split-off energy.", "The remaining notes are on the crystal's structure and ground state.", "The crystal's relaxation began in space group P321 with 14 atoms in the primitive cell, and ended within 0.03 Å of the higher symmetry of space group P-3m1."]}, "run_times": {"this_property": ["r²SCAN single point, 2 runs (14 atoms): 20 s (18 k-points) and 33 s (100 k-points) on 4 vCPUs (Intel Xeon).", "r²SCAN single point with band energies, 2 runs (14 atoms, 18 k-points): 23 s (bands at 14 k-points) and 33 s (bands at 24 k-points) on 4 vCPUs (Intel Xeon).", "r²SCAN+SOC single point with band energies (14 atoms, 18 k-points, with a search for the band edges over many further k-points): 14 s on 16 vCPUs (Intel Xeon).", "Together these used 11 vCPU-minutes."]}}